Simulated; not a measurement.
{"formula": "BaPd3Cu2", "space_group": "P6/mmm", "property": "surface energy and work function", "of": {"face": "(1 0 -1 1)", "terminations": ["Cu, with Pd at 0.52 Å beneath it as cut", "BaPd2, with Cu at 1.03 Å beneath it as cut"]}, "method": {"name": "r²SCAN on a slab", "program": "dft", "known_error": "In our r²SCAN tests, work functions were 0.2 eV too low on average and up to 0.7 (37 faces of 16 crystals), and five elements' mean surface energies within 21% of measurement; compounds' are untested."}, "notes": ["The surface stress is rough: in our test on one face of a metal, it went from 0.8 to 1.9 N/m with the mesh and the thickness.", "The cut breaks 17.1 Ba–Pd (3.44 Å), 17.1 Pd–Cu (2.59 Å), 8.6 Ba–Cu (3.22 Å), 5.7 Pd–Pd (2.79 Å), 2.9 Ba–Ba (4.05 Å) and 2.9 Cu–Cu (3.22 Å) bonds per nm², for the two new faces together.", "The slab's two sides differ, so its energy and stress are their means, and any pair of numbers is in the order of the terminations.", "The slab is bare and stoichiometric. A learned potential (PET-OMat) chose its cut and starting positions, from which r²SCAN relaxed it, with its middle held. A reconstruction may have been missed, and no other thickness was tried."], "values": {"mean_surface_energy_J_per_m2": 1.34, "work_function_eV": [4.17, 3.21], "mean_tensile_surface_stress_averaged_over_directions_N_per_m": 1.0, "outer_atoms_move_out_from_slab_middle_A": [{"Cu": -0.11}, {"Pd": -0.11, "Ba": 0.0}]}, "structure": {"cell": {"a": 5.571, "c": 4.048}, "sites": [["Ba", "1a", 0, 0, 0], ["Pd", "3g", 0.5, 0, 0.5], ["Cu", "2c", "1/3", "2/3", 0]], "relaxed_in": "r²SCAN", "starting_structure": "a calculated one from the Alexandria database", "slab": {"atoms": 30, "thickness_A": 15.5, "surface_cell": {"a": 5.57, "b": 6.89, "gamma": 66.1}}}, "ground_state": {"method": "r²SCAN", "program": "dft", "energy_above_hull_meV_per_atom": 0, "magnetic_order": "none"}, "notes_on_the_results": {"notes": ["Another cut of this face gives 1.34 J/m², as the mean of its two sides.", "Another cut of this face gives 1.35 J/m²."]}, "run_times": {"this_property": ["The learned potential PET-OMat, first guess at the structure, which DFT may not use (6 atoms): 8 s on 4 vCPUs (AMD EPYC).", "The learned potential PET-OMat, screening and relaxations of candidate slabs, 3 runs (at most 112 atoms): from 35 s (1 face) to 2.8 min (12 faces) on 16 vCPUs (Intel Xeon), summing to 4.4 min.", "r²SCAN relaxation in a fixed cell, 7 runs (cell with vacuum): from 32 s (24 atoms, 49 k-points, 4 steps) to 10 min (60 atoms, 24 k-points, 5 steps) on 16 vCPUs (Intel Xeon), summing to 22 min.", "r²SCAN single point, 10 runs: from 38 s (12 atoms, 896 k-points) to 4.7 min (60 atoms, 48 k-points, cell with vacuum) on 16 vCPUs, summing to 18 min.", "r²SCAN single point, 3 runs (6 atoms): from 20 s (1,700 k-points) to 1.8 min (2,100 k-points) on 4 vCPUs (Intel Xeon), summing to 3.9 min.", "Together these used 12 vCPU-hours.", "These runs were for 7 cuts of its faces together."]}}